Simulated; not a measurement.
{"material": "Pnma PtSi(011) on P6₃/mmc Ti₃Al(10-10)", "family": "joints between two conductors", "design": {"substrate": "Ti3Al", "film": "PtSi", "fit": 1}, "method": "One abrupt interface between two stoichiometric slabs in vacuum, at 0 K, with the film strained to the substrate. Indices are on the axes of each space group's standard setting. Each crystal was relaxed beforehand in r²SCAN+rVV10 in VASP. The learned potential PET-MAD ranked its faces and endings, and with D3 chose the arrangement, and but for magnetic metals and some other magnets set the film's thinning and inner displacements and each slab's far face, which DFT holds as they are. r²SCAN+rVV10 in our DFT code (PAW, 480 eV, dipole correction) relaxed up to 6 Å on each side of the interface, and the same atoms of each slab alone, for up to three pairs of endings. The values are those of the pair with the highest work of separation less the cost of its two cuts, which is the potential's less what the bare slabs gain in DFT.", "check_against_measurements": {"summary": "The works were compared with published values for 30 pairs. The 6 pairs of solid elements, whose values rest on estimated surface energies, were 0.27 J/m² off (root mean square), but the 24 of a metal on a carbide, nitride or boride, mostly measured as liquid drops and then raised by 28% (the median by which the solid metals' calculated surface energies exceed their liquids' measured surface tensions), were 1.3 J/m² too high on average, and their differences hardly beat predicting none (1.15 against 1.26 J/m²). The work functions of 41 faces, nearly all of elements, were 0.31 eV off, and 0.11 eV too low on average. Works between other compounds, and the distance, are unchecked. About a fifth of the library was added after this comparison: most of its magnets, ordered alloys and semimetals, every crystal of over 24 atoms, and those with Pr, Nd or a noble gas.", "properties": {"work of separation": {"bar": "missed, with an error in a change of 1.18 J/m², against a bar of 0.45 and 1.44 for predicting no change", "least_change_taken_as_resolved": "1.45 J/m²"}, "contact potential": {"bar": "missed, with an error in a change of 0.41 eV, against a bar of 0.30 and 0.82 for predicting no change", "least_change_taken_as_resolved": "0.45 eV"}}}, "warnings": ["Nothing tests how far the two crystals would react in time, or whether this interface could be grown. Other faces, endings or oxygen contents can give very different values."], "caution": "Some of these results are doubtful; see the notes after them.", "substrate": {"formula": "Ti3Al", "space_group": "P6_3/mmc", "lattice_lengths_A": [5.74, 5.74, 4.624], "face": "(10-10)", "cells_in_the_ending": 1, "outer_planes_before_relaxing": "Ti₂, TiAl at 0.8 Å, TiAl at 2.5 Å", "on_the_relaxed_bare_face": "each element's outermost atom lies at a depth of 0.0 Å for Ti and 0.7 Å for Al", "bare_work_function_eV": 3.53}, "film": {"formula": "PtSi", "space_group": "Pnma", "lattice_lengths_A": [5.611, 3.606, 5.932], "face": "(011)", "cells_in_the_ending": 1, "outer_planes_before_relaxing": "Si₂, Pt₂ at 0.9 Å, Pt₂ at 1.2 Å, Si₂ at 2.1 Å", "on_the_relaxed_bare_face": "each element's outermost atom lies at a depth of 0.0 Å for Si and 0.9 Å for Pt", "note": "The lattice lengths are the unstrained crystal's, and the bare levels the strained film's.", "bare_work_function_eV": 5.01}, "fit": "2 cells of PtSi(011) on 3 of Ti₃Al(10-10), with [100] along [1-210], in 79.6 Å² and 136 atoms; the film is strained by +2.3% and −0.1% in the plane and −1.0% along its normal", "values": {"work_of_separation_J_per_m2": 3.53, "shortest_distance_across_A": 2.36, "contact_potential_eV": 1.48}, "standard_errors": {}, "definitions": {"work_of_separation_J_per_m2": "The energy to part the interface into two relaxed slabs, with the film still strained.", "shortest_distance_across_A": "The shortest distance between an atom of the substrate and one of the film.", "contact_potential_eV": "The film's work function less the substrate's, on the bare faces that join."}, "search": ["the learned potential PET-MAD, with D3's dispersion, relaxed 32 placings of 2 pairs of endings, and has a work of separation of 3.88 J/m² for this one", "Ti₃Al ends, before relaxing and in one cell of its face, in Ti₂, TiAl at 0.8 Å, TiAl at 2.5 Å", "PtSi ends, before relaxing and in one cell of its face, in Si₂, Pt₂ at 0.9 Å, Pt₂ at 1.2 Å, Si₂ at 2.1 Å"], "other_endings": ["in the same DFT with Ti₃Al ending in TiAl, Ti₂ at 0.8 Å, Ti₂ at 2.5 Å, which ranks 0.24 J/m² behind: contact potential +0.80 eV and work of separation 3.21 J/m², with a bare work function of 4.21 eV for Ti₃Al and Si–Al nearest across (its joined cell's furthest atom, of Pt, moved 1.29 Å; less sure, for a rearranged joined cell)"], "bonding": "shortest distance across 2.36 Å (Si–Ti, the film's atom first); contacts within 1.17 times their covalent radii and 0.7 Å of both atoms' shortest: Si–Ti 20.1 per nm² at 2.36–3.05 Å, Pt–Al 2.5 per nm² at 2.50–2.73 Å, Pt–Ti 21.3 per nm² at 2.57–3.24 Å, Si–Al 1.3 per nm² at 2.59 Å", "structure": {"cell_A": [[0.0, 5.74, 0.0], [-13.871, 0.0, 0.0], [0.0, 0.0, 38.4]], "symbols": "Ti Ti Al Ti Ti Al Ti Ti Ti Ti Al Ti Ti Al Ti Ti Ti Ti Al Ti Ti Al Ti Ti Ti Ti Al Ti Ti Al Ti Ti Ti Ti Al Ti Ti Al Ti Ti Ti Ti Al Ti Ti Al Ti Ti Ti Ti Al Ti Ti Al Ti Ti Ti Ti Al Ti Ti Al Ti Ti Ti Ti Al Ti Ti Al Ti Ti Si Si Pt Pt Pt Pt Si Si Si Si Pt Pt Pt Pt Si Si Si Si Pt Pt Pt Pt Si Si Si Si Pt Pt Pt Pt Si Si Si Si Pt Pt Pt Pt Si Si Si Si Pt Pt Pt Pt Si Si Si Si Pt Pt Pt Pt Si Si Si Si Pt Pt Pt Pt Si Si", "substrate_atoms": 72, "positions_from_the_learned_potential_A": [[-5.78, 1.37, 6.54], [-5.78, 4.38, 6.54], [-8.09, 2.87, 7.2], [-8.09, 0.0, 7.33], [-5.78, 2.87, 8.84], [-5.78, 0.0, 8.94], [-8.09, 1.41, 9.7], [-8.09, 4.33, 9.7], [-5.78, 4.34, 11.4], [-5.78, 1.41, 11.4], [-8.09, 0.0, 12.21], [-8.09, 2.87, 12.24], [-5.78, 5.74, 13.83], [-5.78, 2.87, 13.87], [-8.09, 4.28, 14.68], [-8.09, 1.46, 14.68], [-5.77, 1.48, 16.41], [-5.78, 4.28, 16.35], [-8.08, 2.88, 17.18], [-8.08, 5.71, 17.19], [-5.7, 2.9, 18.95], [-5.7, 5.72, 18.77], [-8.02, 1.41, 19.45], [-8.09, 4.3, 19.62], [-1.16, 1.37, 6.54], [-1.16, 4.38, 6.54], [-3.47, 2.87, 7.2], [-3.47, 0.0, 7.33], [-1.16, 2.87, 8.84], [-1.16, 0.0, 8.94], [-3.47, 1.41, 9.7], [-3.47, 4.33, 9.7], [-1.16, 4.34, 11.4], [-1.16, 1.41, 11.4], [-3.47, 0.0, 12.21], [-3.47, 2.87, 12.24], [-1.16, 5.74, 13.83], [-1.16, 2.87, 13.87], [-3.47, 4.28, 14.68], [-3.47, 1.46, 14.68], [-1.17, 1.48, 16.27], [-1.15, 4.33, 16.27], [-3.52, 2.91, 17.2], [-3.43, 0.01, 17.3], [-1.15, 2.92, 18.43], [-1.16, 0.09, 18.77], [-3.43, 1.48, 19.7], [-3.15, 4.35, 19.83], [-10.41, 1.37, 6.54], [-10.41, 4.38, 6.54], [-12.72, 2.87, 7.2], [-12.72, 0.0, 7.33], [-10.4, 2.87, 8.84], [-10.41, 0.0, 8.94], [-12.72, 1.41, 9.7], [-12.72, 4.33, 9.7], [-10.4, 4.34, 11.4], [-10.4, 1.41, 11.4], [-12.72, 0.0, 12.21], [-12.72, 2.87, 12.24], [-10.4, 5.74, 13.83], [-10.4, 2.87, 13.87], [-12.72, 4.28, 14.68], [-12.72, 1.46, 14.68], [-10.39, 1.46, 16.38], [-10.4, 4.27, 16.35], [-12.66, 2.88, 17.19], [-12.76, 5.74, 17.3], [-10.48, 2.91, 18.87], [-10.45, 0.03, 18.74], [-12.76, 1.35, 19.91], [-13.08, 4.23, 19.84], [-4.03, 5.14, 31.85], [-0.56, 4.28, 31.86], [-5.43, 3.28, 31.09], [-1.96, 0.4, 31.09], [-2.59, 3.33, 30.85], [-6.05, 0.36, 30.85], [-4.0, 1.46, 30.16], [-0.53, 2.22, 30.16], [-2.33, 5.09, 28.98], [-5.79, 4.32, 28.98], [-3.74, 3.28, 28.14], [-0.27, 0.38, 28.14], [-0.87, 3.22, 27.9], [-4.33, 0.44, 27.89], [-2.26, 1.4, 27.03], [-5.75, 2.26, 27.04], [-0.54, 5.19, 25.91], [-4.0, 4.25, 25.94], [-1.95, 3.32, 25.05], [-5.42, 0.31, 25.11], [-6.02, 3.21, 24.8], [-2.57, 0.43, 24.83], [-0.56, 1.41, 23.82], [-3.94, 2.22, 23.98], [-5.91, 5.03, 22.88], [-2.47, 4.24, 22.81], [-7.16, 3.16, 21.99], [-3.9, 0.36, 22.22], [-4.42, 3.2, 21.84], [-1.15, 0.2, 21.44], [-5.81, 1.29, 21.02], [-1.27, 2.43, 20.73], [-10.97, 5.14, 31.85], [-7.5, 4.28, 31.86], [-12.36, 3.28, 31.09], [-8.89, 0.4, 31.09], [-9.52, 3.33, 30.85], [-12.99, 0.36, 30.85], [-10.94, 1.46, 30.16], [-7.47, 2.22, 30.16], [-9.26, 5.09, 28.98], [-12.73, 4.32, 28.98], [-10.68, 3.28, 28.14], [-7.21, 0.38, 28.14], [-7.8, 3.22, 27.9], [-11.27, 0.44, 27.89], [-9.2, 1.4, 27.03], [-12.68, 2.26, 27.04], [-7.47, 5.13, 25.98], [-11.01, 4.43, 26.0], [-8.91, 3.33, 25.24], [-12.4, 0.41, 24.89], [-12.97, 3.32, 25.02], [-9.45, 0.44, 24.85], [-7.4, 1.43, 24.08], [-10.91, 2.4, 24.29], [-12.85, 5.51, 22.46], [-9.13, 4.3, 23.02], [-0.22, 3.46, 22.53], [-10.86, 1.07, 22.42], [-10.42, 4.69, 20.97], [-7.96, 0.36, 22.01], [-11.87, 2.99, 21.68], [-9.37, 2.47, 21.23]], "relaxed_positions_A": [[-5.78, 1.37, 6.54], [-5.78, 4.38, 6.54], [-8.09, 2.87, 7.2], [-8.09, 0.0, 7.33], [-5.78, 2.87, 8.84], [-5.78, 0.0, 8.94], [-8.09, 1.41, 9.7], [-8.09, 4.33, 9.7], [-5.78, 4.34, 11.4], [-5.78, 1.41, 11.4], [-8.09, 0.0, 12.21], [-8.09, 2.87, 12.24], [-5.78, 5.74, 13.83], [-5.78, 2.87, 13.87], [-8.09, 4.28, 14.68], [-8.09, 1.46, 14.68], [-5.75, 1.47, 16.4], [-5.76, 4.29, 16.33], [-8.07, 2.88, 17.19], [-8.06, 5.7, 17.21], [-5.69, 2.86, 18.89], [-5.68, 5.7, 18.8], [-8.01, 1.38, 19.47], [-8.01, 4.28, 19.65], [-1.16, 1.37, 6.54], [-1.16, 4.38, 6.54], [-3.47, 2.87, 7.2], [-3.47, 0.0, 7.33], [-1.16, 2.87, 8.84], [-1.16, 0.0, 8.94], [-3.47, 1.41, 9.7], [-3.47, 4.33, 9.7], [-1.16, 4.34, 11.4], [-1.16, 1.41, 11.4], [-3.47, 0.0, 12.21], [-3.47, 2.87, 12.24], [-1.16, 5.74, 13.83], [-1.16, 2.87, 13.87], [-3.47, 4.28, 14.68], [-3.47, 1.46, 14.68], [-1.15, 1.5, 16.28], [-1.14, 4.33, 16.28], [-3.5, 2.91, 17.19], [-3.42, 0.01, 17.31], [-1.15, 2.94, 18.46], [-1.14, 0.11, 18.81], [-3.39, 1.47, 19.74], [-3.16, 4.36, 19.85], [-10.41, 1.37, 6.54], [-10.41, 4.38, 6.54], [-12.72, 2.87, 7.2], [-12.72, 0.0, 7.33], [-10.4, 2.87, 8.84], [-10.41, 0.0, 8.94], [-12.72, 1.41, 9.7], [-12.72, 4.33, 9.7], [-10.4, 4.34, 11.4], [-10.4, 1.41, 11.4], [-12.72, 0.0, 12.21], [-12.72, 2.87, 12.24], [-10.4, 5.74, 13.83], [-10.4, 2.87, 13.87], [-12.72, 4.28, 14.68], [-12.72, 1.46, 14.68], [-10.4, 1.46, 16.39], [-10.4, 4.27, 16.37], [-12.67, 2.88, 17.21], [-12.75, 5.74, 17.34], [-10.45, 2.91, 18.85], [-10.43, 0.04, 18.8], [-12.79, 1.4, 19.92], [-13.05, 4.26, 19.9], [-4.12, 5.14, 31.95], [-0.66, 4.27, 31.96], [-5.52, 3.27, 31.19], [-2.05, 0.39, 31.19], [-2.68, 3.32, 30.95], [-6.14, 0.35, 30.95], [-4.09, 1.45, 30.26], [-0.62, 2.22, 30.26], [-2.42, 5.08, 29.08], [-5.89, 4.31, 29.08], [-3.84, 3.28, 28.24], [-0.36, 0.38, 28.24], [-0.96, 3.22, 28.0], [-4.42, 0.44, 27.99], [-2.36, 1.4, 27.13], [-5.84, 2.25, 27.13], [-0.6, 5.18, 25.98], [-4.04, 4.26, 26.02], [-2.02, 3.34, 25.06], [-5.48, 0.32, 25.19], [-6.06, 3.2, 24.9], [-2.61, 0.44, 24.93], [-0.6, 1.43, 23.89], [-4.01, 2.21, 23.99], [-5.91, 5.02, 22.94], [-2.47, 4.26, 22.83], [-7.16, 3.16, 22.07], [-3.92, 0.34, 22.25], [-4.39, 3.18, 21.78], [-1.18, 0.28, 21.54], [-5.81, 1.31, 21.0], [-1.27, 2.51, 20.77], [-11.06, 5.14, 31.95], [-7.59, 4.27, 31.96], [-12.46, 3.27, 31.19], [-8.98, 0.39, 31.19], [-9.61, 3.32, 30.95], [-13.08, 0.35, 30.95], [-11.03, 1.45, 30.26], [-7.56, 2.22, 30.26], [-9.35, 5.08, 29.08], [-12.82, 4.31, 29.08], [-10.77, 3.28, 28.24], [-7.3, 0.38, 28.24], [-7.89, 3.22, 28.0], [-11.36, 0.44, 27.99], [-9.29, 1.4, 27.13], [-12.77, 2.25, 27.13], [-7.51, 5.1, 26.07], [-11.06, 4.4, 26.08], [-8.97, 3.31, 25.29], [-12.46, 0.37, 24.98], [-13.02, 3.3, 25.1], [-9.51, 0.42, 24.98], [-7.46, 1.43, 24.16], [-10.99, 2.32, 24.38], [-12.88, 5.57, 22.5], [-9.13, 4.35, 23.1], [-0.17, 3.49, 22.56], [-10.84, 1.04, 22.49], [-10.34, 4.65, 21.01], [-7.97, 0.4, 22.06], [-11.83, 2.98, 21.74], [-9.36, 2.42, 21.22]], "largest_force_eV_per_A": 0.074}, "notes_on_the_results": {"warnings": ["The joined cell has rearranged, moving an atom of Si in PtSi by 1.8 Å, and another search could end elsewhere.", "The crystals have begun to react or mix, and the values include that. These atoms have lost at least half of their shortest bonds to their own crystal, and are bonded to the other: 1 Si of PtSi (from Pt to Ti)."]}, "run_times": ["structure search with the learned potential PET-MAD and D3 (136 atoms): 238 s on 16 vCPUs (AMD EPYC).", "r²SCAN+rVV10 relaxation of a slab in our DFT code, 5 runs (64 to 136 atoms): 120 to 809 s each on 16 vCPUs (Intel Xeon).", "r²SCAN+rVV10 single point of a slab in our DFT code, 5 runs (64 to 136 atoms): 49 to 490 s each on 16 vCPUs (Intel Xeon)."]}